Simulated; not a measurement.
{"formula": "CuAlGeS4", "space_group": "I-4", "property": "relaxed structure and formation energy", "method": {"name": "r²SCAN", "program": "dft", "known_error": "On compounds other than oxides and halides in our tests, it missed measured formation enthalpies by 0.06 eV per atom and volumes by 1.6% on average. Its competing phases and elements may have used any of our builds. Put on one zero, their energies agreed within 0.13 meV per atom in nine of ten, but about one magnetic run in fifty ended in another state."}, "notes": ["A learned potential took the relaxation's first steps, and DFT finished it. No distortion of lower symmetry was looked for, except any that an order of spins or orbitals brings, so the crystal may be unstable against one.", "The hull is built from a list of measured and predicted phases of these elements, in the same method. Most of those were relaxed by a learned potential and then loosely by DFT, which in a few left the potential's cell as it was.", "In our tests the cohesive energies of 22 transition metals missed by 0.4 eV per atom on average, and a compound carries its elements' errors in proportion.", "The formation energy is relative to fcc Cu, fcc Al, diamond Ge and orthorhombic S₈.", "r²SCAN puts Cu's and Ag's filled d levels too high, so such a compound's gap is typically 0.6 to 1.1 eV too narrow, and can close."], "values": {"formation_energy_eV_per_atom": -0.727, "energy_above_hull_meV_per_atom": 0, "cohesive_energy_eV_per_atom": 4.04, "band_gap_eV": 2.06, "gap_is_direct": false, "least_direct_gap_eV": 2.26, "density_g_per_cm3": 3.39, "volume_Å3_per_atom": 20.41, "magnetic_order": "none", "dimensions_of_bonding": 3, "is_polar": false, "nearest_neighbours_Å": {"Ge–S": 2.23, "Al–S": 2.27, "Cu–S": 2.3}, "neighbours": {"Cu": "4 S at 2.30 Å [CuS₄ tetrahedron]", "Al": "4 S at 2.27 Å [AlS₄ tetrahedron]", "Ge": "4 S at 2.23 Å [GeS₄ tetrahedron, angles 107 to 114°]", "S": "1 Ge at 2.23 Å, 1 Al at 2.27 Å and 1 Cu at 2.30 Å"}, "shortest_distances_of_other_pairs_Å": {"Cu–Ge": 3.66, "Al–Ge": 3.66, "Cu–Al": 3.77}, "lowest_mixture_of_other_formulas": [{"formula": "CuAlS2", "space_group": "I-42d", "share_of_atoms": 0.571, "formation_energy_eV_per_atom": -0.971, "structure_is_from": "the Materials Project"}, {"formula": "GeS2", "space_group": "P2_1/c", "share_of_atoms": 0.429, "formation_energy_eV_per_atom": -0.402, "structure_is_from": "the Materials Project"}], "energy_above_that_mixture_meV_per_atom": 0}, "measured": ["Measured on CuAlGeS4 (tetragonal): density 3.4 g/cm³ (calculated from lattice parameters, X-ray)."], "structure": {"cell": {"a": 5.338, "c": 10.031}, "sites": [["Cu", "2a", 0, 0, 0], ["Al", "2b", 0, 0, 0.5], ["Ge", "2c", 0, 0.5, 0.25], ["S", "8g", 0.2452, 0.2498, 0.3719]], "relaxed_in": "r²SCAN", "before_relaxation": {"source": "a calculated one, made by putting other elements into a structure from the Materials Project or the Crystallography Open Database and relaxing it with the learned potential PET-OMat", "space_group": "I-4", "cell": {"a": 5.383, "c": 10.097}, "sites": [["Cu", "2a", 0, 0, 0], ["Al", "2b", 0, 0, 0.5], ["Ge", "2c", 0, 0.5, 0.25], ["S", "8g", 0.2461, 0.2484, 0.3718]]}}, "notes_on_the_results": {"notes": ["Through its 4 S, Cu shares corners with 4 Al and 4 Ge. Through its 4 S, Al shares corners with 4 Cu and 4 Ge. Through its 4 S, Ge shares corners with 4 Cu and 4 Al.", "Another structure of this formula, one built by analogy with a form of CuAlGeSe₄, in space group I-4 too, lies 3 meV per atom above the crystal, which counts as a tie, and its volume is about 2% smaller.", "No moments survive from a start with parallel spins.", "The band gap is indirect, from Γ to the zone-boundary point k = (0, 0, 1). The least direct gap lies at the zone-boundary point k = (0.5, 0.5, 0). Here k is in the reciprocal axes of the conventional cell."]}, "run_times": {"relaxation_and_ground_state": ["r²SCAN single point, 2 runs (7 atoms): 5 s (75 k-points, spin-polarised) and 22 s (245 k-points) on 4 vCPUs.", "r²SCAN relaxation (7 atoms, 75 k-points, 4 steps): 8 s on 4 vCPUs (AMD EPYC).", "r²SCAN single point with band energies, 2 runs (7 atoms, 75 k-points): 12 s (bands at 51 k-points) and 24 s (bands at 81 k-points) on 4 vCPUs (Intel Xeon).", "Together these used 4.7 vCPU-minutes."]}}